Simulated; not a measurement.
{"formula": "Mn3Ir", "space_group": "Pm-3m", "property": "relaxed structure and ground state", "method": {"name": "PBE0", "program": "dft", "in_general": "The crystal is relaxed with density functional theory in a plane-wave PAW code, using PBE0, a hybrid functional with a quarter of exact exchange, with spin. DFT starts from a learned potential's guess (PET-MAD or PET-OMat) where that lies near the starting structure, and from the starting structure too where the guess goes far. A few collinear magnetic orders are tried wherever a moment survives, and the relaxation keeps the starting symmetry unless such an order lowers it. All this is at 0 K, for perfectly ordered crystals, without zero-point energy, spin–orbit coupling, a Hubbard U or long-range dispersion forces. Here r²SCAN relaxes each crystal first and searches its magnetic orders. PBE0 then relaxes it again on a coarser k-mesh, and its energy is corrected to the usual mesh by the change that r²SCAN shows between the two. In HSE06, where we tested it, that leaves an error of about 2 meV per atom in an insulator, and up to 20 in a metal. Where both functionals give a crystal no moments and a gap of over 0.15 eV, and r²SCAN shows that the coarser mesh displaces its structure, that is corrected in the same way.", "caveats": ["In a magnetic alloy or element, PBE0 has several states of the d orbitals, and one of lower symmetry may lie below this one. In our tests in HSE06 one did in four of eight such metals, by 0.04 to 0.21 eV per atom. Opposed spins can themselves lower the symmetry and reach such a state, so the difference between the two orders may be off by as much."]}, "notes": ["In a magnetic alloy or element, PBE0 has several states of the d orbitals, and one of lower symmetry may lie below this one. In our tests in HSE06 one did in four of eight such metals, by 0.04 to 0.21 eV per atom. Opposed spins can themselves lower the symmetry and reach such a state, so the difference between the two orders may be off by as much.", "PBE0 began from r²SCAN's result, and ran on a coarser k-mesh. Its energy is corrected to the usual mesh by the change that r²SCAN shows between the two, which in a metal leaves it uncertain by 5 to 20 meV per atom."], "values": {"volume_Å3_per_atom": 14.95, "density_g_per_cm3": 9.91, "formation_energy_eV_per_atom": -0.347, "band_gap_eV": 0.0, "magnetic_order": "ferrimagnetic", "net_spin_moment_μB_per_formula_unit": 4.11, "largest_atomic_spin_moment_μB": 4.27}, "structure": {"cell": {"a": 3.911}, "sites": [["Mn", "3c", 0, 0.5, 0.5], ["Ir", "1a", 0, 0, 0]], "relaxed_in": "PBE0", "starting_structure": "a calculated one from the Alexandria database", "before_relaxation": {"space_group": "Pm-3m", "cell": {"a": 3.694}, "sites": [["Mn", "3c", 0, 0.5, 0.5], ["Ir", "1a", 0, 0, 0]]}}, "notes_on_the_results": {"notes": ["Relaxed Mn₃Ir: space group Pm-3m, 4 atoms in the primitive cell, 14.95 Å³ per atom, 9.91 g/cm³", "Neighbours: Mn has 8 Mn at 2.77 Å and 4 Ir at 2.77 Å [cuboctahedron]. Ir has 12 Mn at 2.77 Å [cuboctahedron]. The shortest Ir–Ir distance is 3.91 Å.", "Formation energy: −0.347 eV per atom, from antiferromagnetic δ-Mn (space group Im-3m, not its usual form) and fcc Ir (space group Fm-3m).", "Magnetism: ferrimagnetic, with a net moment of 4.11 μB per formula unit (μ₀M = 0.801 T). Spins are opposed in 2/3 of the Mn–Mn pairs at 2.77 Å and in none at 3.91 Å. The moments within atomic spheres, whose radii are about 0.4 of each atom's shortest bond and so grow with it, are Mn 4.14 and −4.27; Ir 0.12 μB. r²SCAN searched the magnetic orders from six collinear starts, and its best with opposed spins was then relaxed in PBE0, as were parallel spins. In PBE0 it lies 271 meV per Mn below them, give or take 27 on these k-meshes. In r²SCAN itself, the best order with opposed spins lies 399 meV per Mn below parallel spins.", "This order strains the crystal by up to 2.8%, which is averaged out in the structure above.", "r²SCAN had relaxed the crystal to 13.89 Å³ per atom.", "Band gap (PBE0): none, so it is a metal."]}, "run_times": {"this_calculation": ["r²SCAN single point, 14 runs (spin-polarised): from 4 s (4 atoms, 9×9×9 k-mesh, light settings) to 29 s (8 atoms, 432 k-points, light settings) on 4 vCPUs, summing to 2.6 min.", "r²SCAN relaxation, 3 runs (4 atoms, 686 k-points, spin-polarised): from 4 s (2 steps) to 10 s (6 steps) on 4 vCPUs (AMD EPYC), summing to 21 s.", "r²SCAN relaxation, 4 runs (spin-polarised): from 5 s (8 atoms, 294 k-points, 6 steps) to 18 s (4 atoms, 3,718 k-points, 4 steps) on 16 vCPUs, summing to 36 s.", "r²SCAN single point (4 atoms, 9×9×9 k-mesh, spin-polarised, light settings): 4 s on 4 vCPUs (AMD EPYC).", "PBE0 single point, 4 runs (4 atoms, 500 k-points, spin-polarised): 79 s to 4.9 min each on 16 vCPUs (AMD EPYC), summing to 11 min.", "PBE0 relaxation, 2 runs (4 atoms, 500 k-points, spin-polarised): 5.0 min (5 steps) and 7.0 min (4 steps) on 16 vCPUs (AMD EPYC).", "Together these used 6.5 vCPU-hours."]}}